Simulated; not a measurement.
{"fragment": "SiHCl2", "formula": "SiHCl2", "covered_by": "(Cp)*, 6 in the cell, or 3.6 a nm²", "abbreviations": {"Cp": "cyclopentadienyl, C5H5"}, "face": "tetragonal MoSi₂(112)", "about": "Part of a network of reactions for the thermal atomic layer deposition of MoSi2 on itself. The slab was cut from the crystal at rev-vdW-DF2's lattice (a = 3.215, c = 7.867 Å), and is 8.3 Å thick, with its lowest 57% of atoms held and Si outermost. In rev-vdW-DF2 it had the lowest surface energy of 19 endings of 9 low-index faces that aren't polar, each in its smallest cell, at chemical potentials midway between those of the film's equilibria with its two neighbouring solids. In rev-vdW-DF2's tests of this slab with Cl, CO and an adatom, a finer k-mesh than the energies' moved an energy of adsorption by up to 0.02 eV (1.8%), a wider cell (where the site was the same) by 0.03 eV (2.3%), and more held layers by 0.09 eV (7.4%), where the percentages are of those energies' mean size. Its outer atoms shift off their symmetric places, in patterns that lie within 0.02 eV a cell of one another. The film is taken to be this form of the crystal, though it may grow in another, or be amorphous.", "method": "Plane-wave PAW DFT in our DFT code. rev-vdW-DF2 made the structures and vibrations, from starts that learned potentials proposed, and r²SCAN+rVV10, optB88-vdW and RPBE are single points on those structures. optB88-vdW is close kin to rev-vdW-DF2, so their agreement shows little. RPBE has no dispersion, so it binds large fragments too weakly, to the slab and to each other. A star marks what is adsorbed. Energies are electronic, with no zero-point energy unless they say so. PET-MAD ran with D3 dispersion. The slab is Mo32Si80, with its lowest 64 atoms held, in a cell of 1.65 nm² by 27.5 Å, with a dipole correction. Its k-mesh is 2×2 shifted for structures and 2×2 shifted for energies, which are extrapolated from a Gaussian smearing of 0.2 eV. Each energy had a search for lower electronic states. rev-vdW-DF2's also tested for a magnet, and the other methods have spin only where it found one. In a bond or a structure the slab's atoms are marked (s) and the layer's (l), and z is from the slab's highest atom under the layer alone. Atoms count as bonded within 1.22 times the sum of their covalent radii plus 0.1 Å, and hollows of different stacking aren't told apart. Wavenumbers are with the slab held still, so by the reduced mass the stretch of a bond to one of its atoms is too low, by up to about half where that atom is much the lighter. The layer is held still too, so the stretch of a heavy atom's bond to one of its light atoms can be several times too low. The layer's copies are spectators, and whatever the equation names is added to them. Every structure has that same count, which stay whole on the slab but are arranged anew, and its energy is taken against the layer alone, as its own search arranged it, which needn't be the lowest way. What is added can squeeze the spectators into the rest of a small cell, which can cost more than on a wide face at this coverage. Only a metal atom that is added, bare or in a complex, may bond to spectators, and not if one of its ligands is their like. Any other bond to one counts as another species, and so as another step. Whether such a layer would form, or last at a process's temperature, isn't tested here.", "the_layer_alone_in_rev-vdW-DF2": {"copies_by_their_bonds": {"C to 1 Si": 6}}, "known_errors": ["Against 9 binding energies of H, O and small molecules on Ru, Rh and Ir, derived from measurements, the mean absolute error was 0.33 eV (29% of the mean size) in rev-vdW-DF2, 0.49 (43%) in r²SCAN+rVV10, 0.33 (29%) in optB88-vdW and 0.29 (25%) in RPBE. In rev-vdW-DF2, all of them were too strong. RPBE's error is mostly that of NH₃ and two alkanes, which it binds too weakly or not at all. In rev-vdW-DF2, 7 differences between them of over 0.2 eV (0.61 on average) were 25% off, and 100% had the right sign. So rev-vdW-DF2 missed our pass mark (0.2 eV and 25%, with differences under 50% off and 85% right in sign). Trends between faces are barely tested. No measured case had a halogen, a precursor or a large ligand, or was on Mo or a compound.", "That check is of clean faces. Among spectators only two values were checked, water's binding among O on Ru and CO's barrier to burning among O on Rh (with 0.44 of a layer, against the measured 0.5), and the mean absolute error was 0.18 eV (20% of the mean size) in rev-vdW-DF2, 0.33 (37%) in r²SCAN+rVV10, 0.18 (21%) in optB88-vdW and 0.27 (30%) in RPBE. These are too few for a pass.", "A lower arrangement may exist. A fragment that is no step's reactant has seldom had such a start.", "Of 161 random states and tops on covered faces, a search twice as long from another seed found one lower by over 0.1 eV for 29 (18%), by 1.12 eV at most, and only a higher one for 25. It found one for 1 of the 2 that had none.", "In 14 random cases with no spin in the narrower cells, VASP's r²SCAN+rVV10 gave the saddles' heights over their two ends within 0.008 eV of this program's on average (1.0% of their mean size), and 0.04 eV at worst."], "search": "The learned potential PET-MAD relaxed 72 starts, and then 48 changes to the lowest. Some were set aside, as it bonded to a spectator (22 starts); it broke up (6 starts); one of the slab's atoms left its site (2 starts). Another learned potential relaxed the lowest again. DFT relaxed 4 of the proposed structures.", "reaction": "2 HCl(g) + SiH4(g) → SiHCl2* + 2.5 H2(g)", "its_energy_eV": {"covered": {"rev-vdW-DF2": -1.55, "r²SCAN+rVV10": -1.61, "optB88-vdW": -1.73, "RPBE": -0.25, "range": "1.48 eV, 115% of their mean size (0.18 eV without RPBE)", "signs": "agree"}, "clean": {"rev-vdW-DF2": -2.61, "r²SCAN+rVV10": -2.74, "optB88-vdW": -2.72, "RPBE": -1.91}}, "rise_from_the_clean_face_eV": {"rev-vdW-DF2": 1.07, "r²SCAN+rVV10": 1.13, "optB88-vdW": 0.99, "RPBE": 1.66, "range": "0.67 eV, 55% of their mean size (0.14 eV without RPBE)", "signs": "agree"}, "in_rev-vdW-DF2": {"bonded": "Si to 1 Si", "bonded_on_the_clean_face": "Si to 1 Si", "bonds_to_the_slab_Å": {"Si2–Si(s)": [2.39]}, "own_bonds_Å": {"Cl1–Si2": 2.1, "Si2–H3": 1.49, "Si2–Cl4": 2.1}, "bader_charge_e": -0.26, "bader_charges_e": {"Cl1": -0.74, "Si2": 1.84, "H3": -0.62, "Cl4": -0.73}, "work_function_eV": {"the_layer_alone": 4.54, "with_it": 4.75}, "wavenumbers_cm-1": "60 81 95 105 113 196 278 464 487 726 730 2127", "to_the_nearest_spectators_Å": ["H3–H(l) 1.94", "Cl4–H(l) 2.58", "Cl4–H(l) 2.85"], "structure_Å": "Cl1 0.00 0.00 2.54; Si2 2.02 -0.37 2.11; H3 2.57 1.00 1.87; Cl4 2.83 -0.93 3.96; Si(s) 2.25 -1.56 0.04; H(l) 4.38 1.67 1.96; H(l) 1.75 -3.23 3.51; H(l) 4.34 -2.93 2.60"}, "notes": ["Some of the clean face's values are from a cell of another width."], "doubts": ["Some of these results are doubtful; see the notes after them."], "notes_on_the_results": {"doubts": ["In rev-vdW-DF2 1 of 5 starts of SiHCl2* on the clean face didn't stay as they were. The lowest of those became SiHCl* + Cl*, 0.03 eV below the given state, which may be short-lived."]}, "run_times": ["a search for a fragment's layers with the learned potential PET-MAD (212 atoms): 7,600 s on 16 vCPUs (AMD EPYC).", "anneals by molecular dynamics, and relaxations with a learned potential, and not DFT (172 atoms): 122 s on one shared H100.", "relaxations with a learned potential, and not DFT, 2 runs (172 to 176 atoms): 3 to 6 s each on one shared H100.", "rev-vdW-DF2 relaxation of a slab in our DFT code, 9 runs (172 to 176 atoms): 288 to 1,498 s each on 16 vCPUs (AMD EPYC, Intel Xeon).", "rev-vdW-DF2 single point on a slab in our DFT code, with a search for lower electronic states, 3 runs (172 to 176 atoms): 104 to 389 s each on 16 vCPUs (AMD EPYC, Intel Xeon).", "a search for a fragment's poses with the learned potential PET-MAD (116 atoms): 827 s on 16 vCPUs (Intel Xeon).", "a search for a fragment's poses among spectators with the learned potential PET-MAD (176 atoms): 1,594 s on 16 vCPUs (AMD EPYC).", "r²SCAN+rVV10 single point on a slab in our DFT code, with a search for lower electronic states, 2 runs (172 to 176 atoms): 201 to 329 s each on 16 vCPUs (AMD EPYC, Intel Xeon).", "optB88-vdW single point on a slab in our DFT code, with a search for lower electronic states, 2 runs (172 to 176 atoms): 65 to 72 s each on 16 vCPUs (AMD EPYC).", "RPBE single point on a slab in our DFT code, with a search for lower electronic states, 2 runs (172 to 176 atoms): 37 to 59 s each on 16 vCPUs (AMD EPYC).", "rev-vdW-DF2 force constants of an adsorbate by finite differences in our DFT code (176 atoms): 681 s on 16 vCPUs (Intel Xeon)."]}